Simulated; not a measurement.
{"formula": "Y3Pd2Ge4", "space_group": "C2/m", "property": "Bader charges", "method": {"name": "r²SCAN, with Bader's analysis of the density", "program": "our DFT code", "known_error": "In our tests on over 100 crystals, our DFT code's and VASP's mean charges of an element differed by 0.01 e in the median, and by about 0.3 e at most, in perchlorates, where our DFT code's match a calculation with all the electrons."}, "notes": ["Sites are numbered by element in the order of the structure's list, and are given only where an element's atoms differ by 0.05 e or more.", "A Bader charge is not an oxidation state: in a salt it's usually smaller, and in an alloy it also counts how the atoms share the space.", "Our own script averages the atoms' charges, and gives any maximum of the density on a bond between two like atoms of a non-metal or metalloid to those atoms.", "Electrons between the atoms, as in an electride, count as an atom's unless the density has a maximum there."], "values": {"mean_charges_e": {"Y": 1.77, "Pd": -1.11, "Ge": -0.77}, "charges_of_unlike_sites_e": {"Ge1": -0.74, "Ge2": -0.8}, "mean_basin_volumes_Å3": {"Y": 15.9, "Pd": 23.4, "Ge": 22.8}}, "structure": {"cell": {"a": 10.803, "b": 4.283, "c": 8.272, "beta": 103.89}, "sites": [["Y", "2a", 0, 0, 0], ["Y", "4i", 0.3357, 0, 0.3347], ["Pd", "4i", 0.3918, 0, 0.7202], ["Ge", "4i", 0.057, 0, 0.3875], ["Ge", "4i", 0.2778, 0, 0.9384]], "relaxed_in": "r²SCAN", "starting_structure": "a calculated one from the Alexandria database"}, "ground_state": {"method": "r²SCAN", "program": "our DFT code", "energy_above_hull_meV_per_atom": 20, "magnetic_order": "none"}, "run_times": {"this_property": ["Our DFT code, r²SCAN single point with Bader charges (9 atoms, 480 k-points): 12 s on 16 vCPUs (Intel Xeon)."]}}